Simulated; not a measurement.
{"formula": "Ta3MnGa2C2", "space_group": "P3m1", "property": "plasma frequency and Fermi velocity", "method": {"name": "r²SCAN", "program": "The DFT code and BoltzTraP2 26.3.1", "known_error": "In our tests on 28 metals, its plasma frequencies missed the measured ones by 13% in the median and were mostly too high, most of all in the magnets Fe and FeSn, at 1.7 and 2.6 times the measured."}, "notes": ["BoltzTraP2 interpolated the bands from 181 irreducible k-points. The sums over the Fermi surface are at 300 K, without spin–orbit coupling. The plasma frequency is Drude's, unscreened. All electrons are taken to have one mean free path λ, which isn't calculated. Correlations that make electrons heavier are left out.", "These are the figures of the magnetic order that is given, and can change much with that order.", "The remaining notes are on the crystal's structure and ground state.", "r²SCAN can give a metal moments that are too large, or that the real one lacks, and can choose the wrong order."], "caution": "The crystal's structure or ground state is in some doubt; see the notes after the results.", "values": {"plasma_frequency_eV": 3.76, "rms_fermi_velocity_1e5_m_per_s": 4.65, "resistivity_times_mean_free_path_1e-16_ohm_m2": 18.1, "lowest_plasma_frequency_eV": 2.39, "highest_plasma_frequency_eV": 4.29, "resistivity_times_mean_free_path_along_best_axis_1e-16_ohm_m2": 14.6, "resistivity_times_mean_free_path_along_worst_axis_1e-16_ohm_m2": 34.9, "spin_polarisation_of_current_percent": -22}, "structure": {"cell": {"a": 3.097, "c": 13.183}, "sites": [["Ta", "1a", 0, 0, 0], ["Ta", "1a", 0, 0, 0.3293], ["Ta", "1b", "1/3", "2/3", 0.5167], ["Mn", "1b", "1/3", "2/3", 0.8294], ["Ga", "1a", 0, 0, 0.6805], ["Ga", "1b", "1/3", "2/3", 0.1651], ["C", "1c", "2/3", "1/3", 0.423], ["C", "1c", "2/3", "1/3", 0.9107]], "relaxed_in": "r²SCAN", "starting_structure": "a calculated one from the Open Quantum Materials Database"}, "ground_state": {"method": "r²SCAN", "program": "dft", "energy_above_hull_meV_per_atom": 90, "magnetic_order": "ferromagnetic", "kind_of_order_is_decided_in_this_method": false}, "notes_on_the_results": {"notes": ["The plasma frequency is 4.29 eV in the ab plane and 2.39 along c, with a root mean square of 3.76.", "The resistivity times λ is 14.6 × 10⁻¹⁶ Ω m² in the ab plane and 34.9 along c, with a harmonic mean of 18.1.", "The mean plasma frequency is 2.35 eV for the majority spin and 2.94 eV for the minority spin, which add in squares. In these sums the two spins have 0.13 and 0.22 states per eV and atom, with root-mean-square velocities of 4.74 and 4.59 × 10⁵ m/s. With one relaxation time, the current's spin polarisation is 22%, in favour of the minority spin.", "The remaining notes are on the crystal's structure and ground state.", "The magnetic order is undecided, since the lowest states are too close to rank with confidence."]}, "run_times": {"this_property": ["r²SCAN single point with band energies, 3 runs (8 atoms, 972 k-points, spin-polarised): from 16 s (bands at 100 k-points) to 27 s (bands at 320 k-points) on 16 vCPUs (AMD EPYC), summing to 63 s.", "BoltzTraP2, band interpolation and Boltzmann transport, 2 runs (8 atoms, 10 bands): 9 s (181 irreducible k-points) and 10 s (100 irreducible k-points) on 4 vCPUs (AMD EPYC).", "Together these used 18 vCPU-minutes."]}}